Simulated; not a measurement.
{"formula": "Rb5Au2I", "space_group": "I4/mcm", "property": "orbital make-up of the electronic states", "method": {"name": "r²SCAN, with Löwdin's projections of the states", "program": "our DFT code", "known_error": "In our tests on 61 crystals, our DFT code and VASP agreed within 0.05 eV on a centre and 1 point on a share nine times in ten, but another choice of orbitals often changes a share by 10 to 60% of itself, and typically moves a centre by 0.1 eV, or by 0.3 for an early metal's d and 0.7 for a metal's p."}, "notes": ["Our DFT code projects the states on free atoms' orbitals, made orthogonal by Löwdin's method, and our own script averages over energy, so counts and shares are approximate.", "A shell's centre is the mean energy of the middle 80% of its filled states, over all its element's atoms, and its marks are the means around their 10% and 90% points. Its count includes its share of the bonds, so a formally empty shell has one too.", "Energies are from the Fermi level, and states are counted down to −12 eV, or −17 for Rb 4p and I 5p. A shell may have gaps between its marks, so its centre is a mean and needn't be a level. Weight in a distant band can pull a mark far out, and the centre too.", "Densities of states are of both spins, and are converged to about 5%, except beside narrow peaks and in dips. Those at the Fermi level are averaged over about 0.1 eV, so beside a steep edge they take in its tail.", "The empty d shell of Rb isn't projected on, though those of Ca, Sr and Ba are. So the other atoms' figures take in part of that weight, and can read up to about a fifth higher than they would beside one of those three.", "These states are calculated without spin–orbit coupling, which would split Au 5d, I 5p and Rb 4p."], "caution": "Some of these results are doubtful; see the notes after them.", "structure": {"cell": {"a": 9.228, "c": 17.112}, "sites": [["Rb", "4c", 0, 0, 0], ["Rb", "16l", 0.1728, 0.6728, 0.1354], ["Au", "8h", 0.3896, 0.8896, 0], ["I", "4a", 0, 0, 0.25]], "relaxed_in": "r²SCAN", "starting_structure": "a calculated one from the Alexandria database"}, "values": {"filled_shells": {"Rb 4p": {"electrons_per_atom": 6.0, "centre_eV": -13.47, "lower_mark_eV": -13.8, "upper_mark_eV": -13.3}, "Au 5d": {"electrons_per_atom": 9.9, "centre_eV": -4.14, "lower_mark_eV": -4.7, "upper_mark_eV": -3.7}, "I 5p": {"electrons_per_atom": 5.7, "centre_eV": -4.77, "lower_mark_eV": -4.9, "upper_mark_eV": -4.6}}, "states_at_the_fermi_level_per_eV_per_atom": 0.62, "mean_states_per_eV_per_atom_in_ranges_from_the_fermi_level": {"−1.5 to 0 eV": 0.17, "−0.3 to 0 eV": 0.52, "0 to 0.3 eV": 0.68, "0 to 1.5 eV": 0.63}, "shares_at_the_fermi_level_percent": {"I 5p": 3, "Au 5d": 1, "the rest": 97}, "states_at_the_fermi_level_per_eV_per_atom_of_its_element": {"Au 5d": 0.016, "I 5p": 0.13}}, "ground_state": {"method": "r²SCAN", "program": "our DFT code", "energy_above_hull_meV_per_atom": 50, "magnetic_order": "ferromagnetic"}, "notes_on_the_results": {"notes": ["Within 1.5 eV of the Fermi level the density of states, per eV and atom and averaged over about 0.1 eV, is highest (0.99) at +1.25 eV. Unaveraged, it is under 0.002, as in a gap or a very light band, from about −2.23 to −1.33 eV.", "The rest of the states lies in shells that aren't named, such as most elements' outer s, or in no orbital, as between the atoms. At the Fermi level it is so large that the named shells are a poor description. Most metals' empty p shells aren't projected on, so their neighbours' counts and shares take in part of that weight.", "The remaining notes are on the crystal's structure and ground state.", "DFT often gives a metal weak moments that the real one lacks, so this one's may not be real."]}, "run_times": {"this_property": ["Our DFT code, r²SCAN single point with density of states, 2 runs (16 atoms, 8×8×8 k-mesh for the density of states, spin-polarised): 65 s (5×5×5 k-mesh) and 2.1 min (7×7×7 k-mesh) on 16 vCPUs (AMD EPYC)."]}}